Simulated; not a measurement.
{"formula": "Li6CrF12", "space_group": "R-3", "property": "effective masses", "method": {"name": "r²SCAN without spin–orbit coupling or phonons, as the bare bands' conductivity masses, averaged over each edge's carriers at 300 K", "program": "The DFT code and BoltzTraP2 26.3.1"}, "notes": ["A carrier's mass is the harmonic mean over directions.", "The distance to the next band is the least at one k-point, among the states within 0.1 eV of the edge.", "A density-of-states mass gives the effective density of states at 300 K, and can lie under the conductivity mass where a band isn't parabolic.", "Coordinates of k are in the reciprocal axes of the conventional cell."], "caution": "Some of these results are doubtful; see the notes after them.", "structure": {"cell": {"a": 8.737, "c": 8.576}, "sites": [["Li", "18f", -0.0044, 0.221, 0.6098], ["Cr", "3a", 0, 0, 0], ["F", "18f", 0.0027, 0.1631, 0.8826], ["F", "18f", -0.0039, 0.2115, 0.382]], "relaxed_in": "r²SCAN", "starting_structure": "a calculated one from the Alexandria database"}, "values": {"electron_mass_mₑ": 42, "electron_masses_by_direction_mₑ": {"in the ab plane": 39, "along c": 48}, "electron_density_of_states_mass_mₑ": 31, "effective_density_of_conduction_states_at_300_K_per_cm3": 4.4e+21, "conduction_bottom_at": "zone-boundary point k = (0.5, 0, 0.5)", "distance_to_the_next_conduction_band_eV": 0.0, "hole_mass_mₑ": 10, "hole_masses_by_direction_mₑ": {"in the ab plane": 12, "along c": 8.0}, "hole_density_of_states_mass_mₑ": 7.0, "effective_density_of_valence_states_at_300_K_per_cm3": 4.6e+20, "valence_top_at": "Γ", "distance_to_the_next_valence_band_eV": 0.0}, "ground_state": {"method": "r²SCAN", "program": "dft", "energy_above_hull_meV_per_atom": 68, "magnetic_order": "none"}, "notes_on_the_results": {"notes": ["The gap of these bands, 0.69 eV, is well under HSE06's with spin–orbit coupling, 1.33, but HSE06 can overstate the gaps of such compounds, so either may be the nearer.", "The remaining notes are on the crystal's structure and ground state.", "At its size, the gap in r²SCAN is typically 20 to 40% too narrow, by our tests, and can be under half the real one."], "on_the_method": {"known_error": "We have no test on bands as narrow as its electrons' and holes', whose masses depend strongly on the functional, and whose real carriers often hop as small polarons."}}, "run_times": {"this_property": ["r²SCAN single point with band energies, 4 runs (19 atoms, 128 k-points): from 7 s (bands at 50 k-points) to 23 s (bands at 320 k-points) on 16 vCPUs (Intel Xeon), summing to 64 s.", "BoltzTraP2, band interpolation and Boltzmann transport (19 atoms, 12 bands, 179 irreducible k-points): 12 s on 4 vCPUs (Intel Xeon).", "Together these used 18 vCPU-minutes."]}}